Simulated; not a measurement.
{"formula": "YN", "space_group": "P6_3/mmc", "property": "Seebeck coefficient against doping and temperature", "of": {"carriers": "holes"}, "method": {"name": "Boltzmann equation at a constant relaxation time, on r²SCAN's bands with spin–orbit coupling", "program": "The DFT code and BoltzTraP2 26.3.1", "known_error": "In our only tests with gaps over 1 eV in r²SCAN, on three oxides and TiCoSb, whose gaps reach 2.2 eV, it fell short of all 14 measured coefficients, typically by a third."}, "notes": ["BoltzTraP2 interpolated the bands from 134 k-points that symmetry leaves distinct, and misses further points near the edges by about 1 meV.", "Each mass is that of one parabolic band with as many holes and the same conductivity or Seebeck coefficient.", "The values without an axis are for grains of all orientations side by side.", "While one sign of carrier conducts, the coefficient depends on how the relaxation time changes with energy, and not on its length. The second set of values has scattering in proportion to the density of states, which in doped crystals missed measurements by more, nearly always falling short, and sometimes had the wrong sign.", "Doping only moves the Fermi level in the static crystal's bands, which is crude at 10²¹ per cm³. Phonon drag and polarons are left out, and whether the crystal can be so doped or so heated isn't calculated.", "The remaining notes are on the crystal's structure and ground state.", "The gap in r²SCAN is typically 20 to 30% too narrow, by our tests."], "caution": "Some of these results are doubtful; see the notes after them.", "structure": {"cell": {"a": 4.019, "c": 4.904}, "sites": [["Y", "2c", "1/3", "2/3", 0.25], ["N", "2d", "1/3", "2/3", 0.75]], "relaxed_in": "r²SCAN", "starting_structure": "a calculated one from the Materials Project"}, "values": {"net_doping_per_cm3": [1e+18, 1e+19, 1e+20, 1e+21], "seebeck_coefficient_microvolt_per_K": {"300 K": [423, 231, 81, 39], "600 K": [522, 327, 155, 75], "900 K": [590, 400, 220, 107]}, "seebeck_coefficient_with_scattering_by_density_of_states_microvolt_per_K": {"300 K": [370, 184, 48, 5], "600 K": [459, 264, 89, 5], "900 K": [506, 315, 129, 13]}, "seebeck_coefficient_by_axis_microvolt_per_K": {"a": {"300 K": [422, 230, 80, 45], "600 K": [524, 328, 159, 87], "900 K": [594, 409, 231, 119]}, "c": {"300 K": [424, 232, 81, 36], "600 K": [522, 326, 153, 70], "900 K": [589, 397, 216, 102]}}, "conductivity_over_relaxation_time_1e18_per_ohm_m_s": {"300 K": [0.068, 0.68, 6.4, 46], "600 K": [0.064, 0.64, 6.1, 45], "900 K": [0.059, 0.58, 5.6, 43]}, "conductivity_over_relaxation_time_by_axis_1e18_per_ohm_m_s": {"a": {"300 K": [0.026, 0.26, 2.4, 20], "600 K": [0.024, 0.24, 2.3, 20], "900 K": [0.023, 0.23, 2.2, 19]}, "c": {"300 K": [0.15, 1.5, 14, 99], "600 K": [0.14, 1.4, 14, 95], "900 K": [0.13, 1.3, 12, 90]}}, "undoped_seebeck_coefficient_microvolt_per_K": {"600 K": -53, "900 K": -51}, "undoped_seebeck_coefficient_with_scattering_by_density_of_states_microvolt_per_K": {"600 K": 34, "900 K": -39}, "undoped_seebeck_coefficient_by_axis_microvolt_per_K": {"a": {"600 K": -358, "900 K": -269}, "c": {"600 K": 110, "900 K": 70}}, "undoped_conductivity_over_relaxation_time_1e18_per_ohm_m_s": {"600 K": 0.00011, "900 K": 0.0072}, "undoped_conductivity_over_relaxation_time_by_axis_1e18_per_ohm_m_s": {"a": {"600 K": 5.6e-05, "900 K": 0.0039}, "c": {"600 K": 0.00021, "900 K": 0.014}}, "undoped_carriers_of_each_sign_per_cm3": {"600 K": 800000000000000.0, "900 K": 5.7e+16}, "fermi_level_below_the_valence_band_top_eV": {"300 K": [-0.06, 0.01, 0.13, 0.4], "600 K": [-0.18, -0.06, 0.1, 0.39], "900 K": [-0.33, -0.15, 0.06, 0.36]}, "conductivity_mass_in_electron_masses": {"300 K": [0.41, 0.41, 0.44, 0.61], "600 K": [0.44, 0.44, 0.46, 0.63], "900 K": [0.48, 0.48, 0.51, 0.66]}, "seebeck_mass_in_electron_masses": {"300 K": [0.58, 0.58, 0.61, 1.3], "600 K": [0.63, 0.63, 0.69, 1.3], "900 K": [0.74, 0.75, 0.82, 1.3]}, "highest_power_factor_over_relaxation_time_1e10_W_per_m_K2_s": {"300 K": 7.0, "600 K": 25, "900 K": 49}, "doping_at_that_power_factor_per_cm3": {"300 K": 9e+20, "600 K": 1e+21, "900 K": 1e+21}, "seebeck_coefficient_at_that_power_factor_microvolt_per_K": {"300 K": 41, "600 K": 75, "900 K": 107}, "with_a_coefficient_of_at_least_100_microvolt_per_K": {"highest_power_factor_over_relaxation_time_1e10_W_per_m_K2_s": {"300 K": 4.5, "600 K": 20}, "doping_at_that_power_factor_per_cm3": {"300 K": 4e+19, "600 K": 4e+20}, "seebeck_coefficient_at_that_power_factor_microvolt_per_K": {"300 K": 128, "600 K": 101}}, "gap_of_these_bands_eV": 1.11}, "ground_state": {"method": "r²SCAN", "program": "dft", "energy_above_hull_meV_per_atom": 105, "magnetic_order": "none"}, "notes_on_the_results": {"notes": ["The bands have a gap of 1.11 eV, against a gap of 1.11 eV without spin–orbit coupling.", "Within 0.3 eV of their top, the valence bands have maxima at Γ (one valley) and at K (2 valleys, 0.26 eV lower). Valleys with a barrier of under 15 meV between them count as one.", "The undoped values hang on the gap, and the coefficient above all on the assumption that electrons and holes have the same relaxation time. At 600 K the two sets disagree even in its sign, so the bands alone don't settle it. At 600 and 900 K they hold only for a perfect crystal, since a real one's defects can outnumber so few carriers. At 600 K the coefficient can be tens of μV/K off, since the sums count no state over 18 kT from the Fermi level. At 300 K the gap is too wide for the sums to give them.", "The highest power factor is sought among the dopings of 10¹⁷ to 10²¹ per cm³ that give the coefficient the carriers' own sign, and leave the Fermi level within 0.5 eV of the gap. At 600 and 900 K it is still rising at one of those limits. At 300 and 600 K its coefficient is under 100 μV/K in size, so the carriers' own conduction of heat would leave a poor thermoelectric.", "The remaining notes are on the crystal's structure and ground state.", "The crystal lies 105 meV per atom above another structure of this formula, a measured one (COD 1538753) in space group Fm-3m."]}, "run_times": {"this_property": ["r²SCAN+SOC single point with band energies, 3 runs (4 atoms, 180 k-points): from 7 s (bands at 40 k-points) to 9 s (bands at 60 k-points) on 4 vCPUs (Intel Xeon), summing to 24 s.", "BoltzTraP2, band interpolation and Boltzmann transport (4 atoms, 5 bands, 134 irreducible k-points): 6 s on 4 vCPUs (AMD EPYC).", "BoltzTraP2, band interpolation and search for valleys (4 atoms, 5 bands, 134 irreducible k-points): 3 s on 4 vCPUs (AMD EPYC).", "Together these used 2.2 vCPU-minutes."]}}